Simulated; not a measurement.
{"formula": "CsZnI3", "space_group": "Cmc2_1", "property": "orbital make-up of the electronic states", "method": {"name": "r²SCAN+rVV10, with Löwdin's projections of the states", "program": "our DFT code", "known_error": "In our tests on 61 crystals, our DFT code and VASP agreed within 0.05 eV on a centre and 1 point on a share nine times in ten, but another choice of orbitals often changes a share by 10 to 60% of itself, and typically moves a centre by 0.1 eV, or by 0.3 for an early metal's d and 0.7 for a metal's p."}, "notes": ["Our DFT code projects the states on free atoms' orbitals, made orthogonal by Löwdin's method, and our own script averages over energy, so counts and shares are approximate.", "A shell's centre is the mean energy of the middle 80% of its filled states, over all its element's atoms, and its marks are the means around their 10% and 90% points. Its count includes its share of the bonds, so a formally empty shell has one too.", "In our tests against measurement (in arXiv:1505.05245 and arXiv:2007.11150), r²SCAN put the d states of Zn and Cd 1.6 to 3.2 eV too high.", "Energies are from the valence-band top, and states are counted down to −17 eV. A shell may have gaps between its marks, so its centre is a mean and needn't be a level. Weight in a distant band can pull a mark far out, and the centre too.", "The shares of the highest filled and the lowest empty state are means over any states that are degenerate with them. Those within 0.3 eV can differ, since a flatter band nearby can outweigh that state.", "The empty d shell of Cs isn't projected on, so the other atoms' shares take in part of that weight.", "These states are calculated without spin–orbit coupling, which would split Cs 5p and I 5p.", "The remaining notes are on the crystal's structure and ground state.", "The gap of a halide in r²SCAN+rVV10 is typically 25 to 35% too narrow, by our tests.", "With spin–orbit coupling a gap in r²SCAN+rVV10 is usually too narrow, so it needn't be nearer the real one than the gap without."], "caution": "Some of these results are doubtful; see the notes after them.", "values": {"filled_shells": {"Cs 5p": {"electrons_per_atom": 6.0, "centre_eV": -7.42, "lower_mark_eV": -7.5, "upper_mark_eV": -7.4}, "Zn 3d": {"electrons_per_atom": 10.0, "centre_eV": -6.04, "lower_mark_eV": -6.1, "upper_mark_eV": -6.0}, "I 5p": {"electrons_per_atom": 5.6, "centre_eV": -1.24, "lower_mark_eV": -3.2, "upper_mark_eV": -0.3}}, "shares_within_0.3_eV_of_the_valence_band_top_percent": {"I 5p": 97, "Zn 3d": 1, "the rest": 1}, "shares_within_0.3_eV_of_the_conduction_band_bottom_percent": {"I 5p": 27, "the rest": 72}, "shares_of_the_highest_filled_state_percent": {"I 5p": 97, "Zn 3d": 2, "the rest": 1}, "shares_of_the_lowest_empty_state_percent": {"I 5p": 22, "the rest": 78}}, "structure": {"cell": {"a": 8.385, "b": 14.44, "c": 6.89}, "sites": [["Cs", "4a", 0, 0.1269, 0], ["Zn", "4a", 0, 0.4275, 0.1219], ["I", "4a", 0, 0.3991, 0.5048], ["I", "8b", 0.2342, 0.1429, 0.5052]], "relaxed_in": "r²SCAN+rVV10", "starting_structure": "a calculated one from the Alexandria database"}, "ground_state": {"method": "r²SCAN+rVV10", "program": "our DFT code", "energy_above_hull_meV_per_atom": 2, "magnetic_order": "none"}, "notes_on_the_results": {"notes": ["The highest energy at which Cs 5p holds most of the states is −7.32 eV, and the next band begins 1.10 eV above that.", "The rest of the states lies in shells that aren't named, such as most elements' outer s, or in no orbital, as between the atoms. At the conduction-band bottom it is so large that the named shells are a poor description. Most metals' empty p shells aren't projected on, so their neighbours' counts and shares take in part of that weight.", "The remaining notes are on the crystal's structure and ground state.", "Learned potentials relaxed some other structures of this formula and put them higher, and DFT didn't calculate them, so one may still be lower."]}, "run_times": {"this_property": ["Our DFT code, r²SCAN+rVV10 single point with density of states (10 atoms, 4×4×4 k-mesh, 8×8×8 k-mesh for the density of states): 1.7 min on 16 vCPUs (Intel Xeon)."]}}